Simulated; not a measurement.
{"formula": "Ni2ZrAl", "space_group": "Fm-3m", "property": "relaxed structure and ground state", "method": {"name": "vdW-DF-cx", "program": "VASP 6.6.1", "in_general": "The crystal is relaxed with density functional theory in VASP, a plane-wave PAW code, using vdW-DF-cx, a nonlocal van der Waals functional, with spin. DFT starts from a learned potential's guess (PET-MAD or PET-OMat) where that lies near the starting structure, and from the starting structure too where the guess goes far. A few collinear magnetic orders are tried wherever a moment survives, and the relaxation keeps the starting symmetry unless such an order lowers it. All this is at 0 K, for perfectly ordered crystals, without zero-point energy, spin–orbit coupling or a Hubbard U. VASP gives the energies, forces and stresses, and our own optimiser moves the atoms and the cell, with the stress corrected for the finite cutoff."}, "structure": {"cell": {"a": 6.072}, "sites": [["Ni", "8c", 0.25, 0.25, 0.25], ["Zr", "4a", 0, 0, 0], ["Al", "4b", 0.5, 0.5, 0.5]], "relaxed_in": "vdW-DF-cx", "starting_structure": "a calculated one from the Materials Project", "before_relaxation": {"space_group": "Fm-3m", "cell": {"a": 6.08}, "sites": [["Ni", "8c", 0.25, 0.25, 0.25], ["Zr", "4a", 0, 0, 0], ["Al", "4b", 0.5, 0.5, 0.5]]}}, "values": {"volume_Å3_per_atom": 13.99, "density_g_per_cm3": 6.99, "formation_energy_eV_per_atom": -0.624, "band_gap_eV": 0.0, "magnetic_order": "none"}, "notes_on_the_results": {"notes": ["Relaxed Ni₂ZrAl: space group Fm-3m, 4 atoms in the primitive cell, 13.99 Å³ per atom, 6.99 g/cm³", "Neighbours: Ni has 4 Zr at 2.63 Å, 4 Al at 2.63 Å and 6 Ni at 3.04 Å. Zr has 8 Ni at 2.63 Å and 6 Al at 3.04 Å. Al has 8 Ni at 2.63 Å and 6 Zr at 3.04 Å.", "Formation energy: −0.624 eV per atom, from ferromagnetic fcc Ni (space group Fm-3m), hcp Zr (space group P6_3/mmc) and fcc Al (space group Fm-3m).", "Magnetism: no moments. No lower state came from starting with parallel or opposed spins.", "Band gap (vdW-DF-cx): none, so it is a metal. The density of states at the Fermi level, averaged over about 0.1 eV, is 0.82 per eV per atom."]}, "run_times": {"this_calculation": ["VASP, vdW-DF-cx single point, 16 runs (light settings): from 18 s (4 atoms, 432 k-points) to 2.4 min (8 atoms, 256 k-points, spin-polarised) on 16 vCPUs, summing to 16 min.", "The learned potential PET-OMat, finite-difference Hessian to precondition DFT's relaxation, 2 runs (4 atoms): 8 s each on 4 vCPUs (Intel Xeon).", "VASP, vdW-DF-cx relaxation, 2 runs (4 atoms, 3 steps): 67 s (7×7×7 k-mesh) and 2.9 min (2,000 k-points) on 16 vCPUs.", "VASP, vdW-DF-cx single point with band energies (4 atoms, 9×9×9 k-mesh, bands at 72 k-points): 56 s on 16 vCPUs (AMD EPYC).", "Together these used 5.7 vCPU-hours."]}}